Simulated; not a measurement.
{"formula": "BiI", "space_group": "C2/m", "property": "band gap", "method": {"name": "HSE06, without phonons or spin–orbit coupling, but for the values that name the coupling", "program": "dft", "known_error": "In our tests on 56 compounds of Tl, Pb or Bi, HSE06 without spin–orbit coupling missed the measured gap by 0.5 eV on average, and was usually too wide."}, "notes": ["The change that spin–orbit coupling makes to the gap is from HSE06 made self-consistent with it.", "In our tests on 16 gaps under 4 eV, HSE06 with the coupling was 0.2 eV narrower than measured on average, and it can be 1 eV narrower in an ionic crystal.", "Coordinates of k are in the reciprocal axes of the conventional cell."], "caution": "Some of these results are doubtful; see the notes after them.", "structure": {"cell": {"a": 14.805, "b": 4.363, "c": 10.571, "beta": 108.4}, "sites": [["Bi", "4i", 0.1772, 0, 0.4898], ["Bi", "4i", 0.2065, 0, 0.7896], ["I", "4i", 0.1354, 0, 0.1192], ["I", "4i", 0.4511, 0, 0.2739]], "relaxed_in": "r²SCAN+rVV10", "starting_structure": "a measured one from the Crystallography Open Database"}, "values": {"band_gap_eV": 1.25, "gap_type": "direct", "valence_top_at": "zone-boundary point k = (1, 0, 0)", "conduction_bottom_at": "zone-boundary point k = (1, 0, 0)", "least_direct_gap_eV": 1.25, "band_gap_with_spin_orbit_eV": 0.0}, "measured": ["The measured band gap is 0.125 eV, at 316 K, by angle-resolved photoemission, on a single crystal, taken here to be of the form with space group C2/m (Zhao et al., arXiv:2407.19375, 2024).", "A measured gap includes the effects of vibrations and of spin–orbit coupling, which usually narrow it, and an optical one is lower again by the exciton's binding. Where the gap is indirect, a value that isn't said to be direct or indirect may be the lowest direct gap.", "Measured: band gap 0.14 eV (ARPES on cleaved).", "Measured: band gap 0.09 eV (ARPES)."], "ground_state": {"method": "r²SCAN+rVV10", "program": "dft", "energy_above_hull_meV_per_atom": 12, "band_gap_eV": 0.99, "band_gap_with_spin_orbit_eV": 0.0, "magnetic_order": "none"}, "notes_on_the_results": {"notes": ["The valence bands are as high at the zone-boundary point k = (1, 0, −0.5), to within 0.01 eV.", "With the coupling, any gap is under 0.05 eV."]}, "run_times": {"this_property": ["HSE06 single point with band energies, 3 runs (8 atoms, bands at 3 k-points): from 17 s (16 k-points) to 34 s (60 k-points) on 16 vCPUs, summing to 74 s.", "HSE06+SOC single point with band energies (8 atoms, 30 k-points, bands at 1 k-point): 92 s on 32 vCPUs (AMD EPYC).", "Together these used 69 vCPU-minutes."]}}